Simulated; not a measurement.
{"formula": "U2Pu3O10", "space_group": "C2/m", "property": "effective masses", "method": {"name": "r²SCAN+U without spin–orbit coupling or phonons, as the bare bands' conductivity masses, averaged over each edge's carriers at 300 K", "program": "The DFT code and BoltzTraP2 26.3.1", "known_error": "Our tests don't cover masses that fail their checks, or that are from a gap under 0.1 eV."}, "notes": ["These masses can depend strongly on the U, and with the same U two codes differed by a quarter in one of our tests. Real carriers in such a crystal may hop as small polarons, which are left out.", "In reality an actinide's 5f bands are much changed by spin–orbit coupling and by correlation, which are left out, so the figures for any edge that is made of them are only a rough guide.", "The remaining notes are on the crystal's structure and ground state.", "A partly filled 5f shell has several states in r²SCAN, and a calculation can end in one that is up to 0.1 eV per atom above the lowest, with another gap and another ranking of the magnetic orders.", "The ground state's moments on uranium and plutonium are the spins alone, without the orbital moments that spin–orbit coupling brings. The real moments on uranium and plutonium, and their order, may be quite different, or they may vanish.", "An order of f orbitals can distort a crystal far more here than it really does.", "r²SCAN puts the filled 5f levels of plutonium too high and the empty ones too low, so the real gap may be much wider than r²SCAN's, as it was by 1.5 to 2 eV in our tests of three dioxides.", "r²SCAN+U can choose the wrong magnetic order, or give one to a crystal that really has none."], "caution": "Some of these results are doubtful; see the notes after them.", "structure": {"cell": {"a": 12.137, "b": 5.427, "c": 8.591, "beta": 134.97}, "sites": [["U", "4i", 0.1998, 0, 0.7989], ["Pu", "2a", 0, 0, 0], ["Pu", "4i", 0.3995, 0, 0.6002], ["O", "4h", 0, 0.2477, 0.5], ["O", "8j", 0.1005, 0.25, 0.9005], ["O", "8j", 0.2007, 0.2493, 0.3002]], "relaxed_in": "r²SCAN+U (U = 1 eV on uranium)", "starting_structure": "a guess, made by putting other elements into another crystal's structure, and relaxing or resizing it with learned potentials"}, "values": {"electron_mass_mₑ": null, "hole_mass_mₑ": null}, "ground_state": {"method": "r²SCAN+U", "program": "dft", "energy_above_hull_meV_per_atom": 1, "magnetic_order": "ferromagnetic"}, "notes_on_the_results": {"notes": ["Carrier masses, by BoltzTraP2 on the DFT code's bands in r²SCAN+U without spin–orbit coupling, whose gap is 0.06 eV. They are averaged over the carriers in all of a band edge's valleys at 300 K, with one relaxation time, and over magnetic domains. Below, k is in the reciprocal axes of the conventional cell. The figures in these notes are only a guide, and aren't given as values.", "Electrons, whose edge lies at the zone-boundary point k = (0.5, 0.5, 0): 2.61 mₑ at 11° from the normal to the bc plane, 2.88 along b and 9.05 at 11° from c, with a harmonic mean of 3.57. Their density-of-states mass, that of one band with both spins which would hold as many carriers as all their valleys do, is 2.79 mₑ. At the edge's own wavevector, the next band of its spin lies 0.30 eV higher. Among the states within 0.1 eV of the edge, that vertical distance falls to about 0.08 eV. The other spin's edge lies about 1.10 eV higher.", "Holes, whose edge lies at the zone-boundary point k = (1, 0, −1): 4.27 mₑ at 5° from the normal to the bc plane, 11.4 along b and 19.1 at 5° from c, with a harmonic mean of 8.03. Their density-of-states mass, that of one band with both spins which would hold as many carriers as all their valleys do, is 5.69 mₑ. At the edge's own wavevector, the next band of its spin lies 0.22 eV lower. Among the states within 0.1 eV of the edge, that vertical distance falls to about 0.03 eV. The other spin's edge lies about 2.50 eV lower.", "With a gap under 0.1 eV the masses are unsure, since a slight error in the levels could close it, or change a light mass greatly.", "The remaining notes are on the crystal's structure and ground state.", "An order of the f orbitals strains the crystal by up to 1.0% and shifts atoms by up to 0.07 Å, which is averaged out in the structure that is given."]}, "run_times": {"this_property": ["r²SCAN+U single point with band energies, 6 runs (15 atoms, 640 k-points, spin-polarised): from 7.1 min (bands at 320 k-points) to 18 min (bands at 299 k-points) on 16 vCPUs, summing to 74 min.", "BoltzTraP2, band interpolation and Boltzmann transport (15 atoms, 9 bands, 615 irreducible k-points): 11 s on 4 vCPUs (AMD EPYC).", "Together these used 20 vCPU-hours."]}}